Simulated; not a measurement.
{"formula": "AgScSe2", "space_group": "P-3m1", "property": "point defect", "of": {"defect": "Sr on Ag's site"}, "method": {"name": "r²SCAN supercell at one k-point, searched from several starting structures in PBEsol, corrected for its size, and set against HSE06's band edges", "program": "VASP 6.6.1, with our DFT code for the band edges and the permittivity, and pydefect 0.10.1 for the correction"}, "notes": ["Charges from +1 to −1 were calculated, in a supercell of 48 atoms whose images lie 10.2 Å apart. There, at one mean-value k-point, away from Γ, VASP relaxed ten defect structures with PBEsol, and then, with r²SCAN, the best at each charge that the defect held. A relaxation stops, often at its first step in the second functional, once it is predicted to gain under 4 meV more in the first or 8 meV in the second, and that gain is counted. One that runs out of steps may have up to 50 meV left. The size correction (after Kumagai and Oba) uses a static permittivity of 16 to 27 by axis.", "Only the nearest neighbours are listed, so longer bonds may be left out.", "The remaining notes are on the crystal's structure and ground state.", "r²SCAN puts Cu's and Ag's filled d levels too high, so such a compound's gap is typically 0.6 to 1.1 eV too narrow, and can close."], "caution": "Some of these results are doubtful; see the notes after them.", "values": {"host_band_gap_eV": 1.52, "stable_charges": [1, 0], "transition_levels": [{"charges": "+1/0", "above_valence_band_eV": 1.5, "below_conduction_band_eV": 0.02, "kind": "shallow donor"}], "formation_energy_with_fermi_level_at_valence_band_top_eV": {"+1": 0.39, "0": 1.9}, "formation_energy_with_fermi_level_in_mid_gap_eV": 1.15, "growth_for_these_energies": {"favours_the_defect": "most", "chemical_potentials_from_elements_at_0_K_eV": {"Sr": -4.49, "Ag": 0.0}, "in_equilibrium_with": ["elemental Ag", "solid SrSc₂Se₄ (structure by analogy)"]}}, "structure": {"cell": {"a": 3.896, "c": 6.627}, "sites": [["Ag", "1a", 0, 0, 0], ["Sc", "1b", 0, 0, 0.5], ["Se", "2d", "1/3", "2/3", 0.2683]], "relaxed_in": "r²SCAN", "starting_structure": "a calculated one from the Materials Project"}, "ground_state": {"method": "r²SCAN", "program": "our DFT code", "energy_above_hull_meV_per_atom": 0, "magnetic_order": "none"}, "notes_on_the_results": {"notes": ["Aligned by the mean electrostatic potential, HSE06's valence-band top lies 0.27 eV below r²SCAN's, and its conduction-band bottom 0.26 eV above r²SCAN's, whose gap is 0.98 eV with the supercell's settings. Unless it is said below, a deep level stays put while those edges move, so its depth changes by that edge's shift.", "The level (+1/0) is shallow: no deeper state of its electron was found by a search that began in PBEsol, and a hydrogen-like model with a calculated band mass of 0.6 free-electron masses binds it by roughly 0.016 eV.", "At a charge of +1, it has 6 Se at 2.93 Å and 2 Sc at 3.54 Å, where Ag had 6 Se at 2.87 Å and 2 Sc at 3.31 Å.", "At a charge of −1 the extra electrons spread widely from each of the search's usual starting structures that settled in PBEsol, whose conduction band lies too low. A DX centre isn't ruled out."], "on_the_method": {"known_error": "Twenty donors' levels were 0.15 eV from measured ones on average, but the seven deeper than 0.1 eV were 0.4 off and the worst 1.4; formation energies were 0.5 eV off for Schottky and Frenkel pairs, nearly all in halides, and a like calculation of neutral oxygen vacancies was 0.8 eV off."}}, "run_times": {"this_property": ["Our DFT code, r²SCAN single point (4 atoms, 144 k-points): 5 s on 4 vCPUs (AMD EPYC).", "Our DFT code, HSE06 single point with band energies (4 atoms, 196 k-points, bands at 3 k-points): 34 s on 16 vCPUs (AMD EPYC).", "Our DFT code, r²SCAN single point with band energies (4 atoms, 243 k-points, bands at 4 k-points): 5 s on 4 vCPUs (AMD EPYC).", "Our DFT code, r²SCAN DFPT Γ-point phonons, permittivity and Born charges with their ground state (4 atoms, 196 k-points, 405-point k-mesh for the density and further k-points of its own for the field's response): 72 s on 4 vCPUs (AMD EPYC).", "pydefect, finite-size charge corrections, 9 runs: 2 to 3 s each on 4 vCPUs (AMD EPYC), summing to 21 s.", "Its runs, timed or not, include those on the perfect crystal, and any on an element, but not those behind its hull of competing phases."]}}